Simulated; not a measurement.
{"fragment": "MoCl4", "formula": "MoCl4", "covered_by": "B*, 18 in the cell, or 16.2 a nm²", "face": "Mo(321)", "about": "Part of a network of reactions for the thermal atomic layer deposition of Mo on itself. The slab was cut from the crystal at rev-vdW-DF2's lattice (a = 3.149 Å), and is 8.2 Å thick, with its lowest 45% of atoms held. It has narrow (110) terraces, between close-packed steps. In rev-vdW-DF2's tests of this slab with Cl, CO and an adatom, a finer k-mesh than the energies' moved an energy of adsorption by up to 0.02 eV (0.9%), a wider cell (where the site was the same) by 0.010 eV (0.5%), and more held layers by 0.007 eV (0.4%), where the percentages are of those energies' mean size.", "method": "Plane-wave PAW DFT in our DFT code. rev-vdW-DF2 made the structures and vibrations, from starts that learned potentials proposed, and r²SCAN+rVV10, optB88-vdW and RPBE are single points on those structures. optB88-vdW is close kin to rev-vdW-DF2, so their agreement shows little. RPBE has no dispersion, so it binds large fragments too weakly, to the slab and to each other. A star marks what is adsorbed. Energies are electronic, with no zero-point energy unless they say so. PET-MAD ran with D3 dispersion. The slab is Mo66, with its lowest 30 atoms held, in a cell of 1.11 nm² by 25 Å, with a dipole correction. Its k-mesh is 2×2 shifted for structures and 3×3 for energies, which are extrapolated from a Gaussian smearing of 0.2 eV. Each energy had a search for lower electronic states. rev-vdW-DF2's also tested for a magnet, and the other methods have spin only where it found one. In a bond or a structure the slab's atoms are marked (s) and the layer's (l), and z is from the slab's highest atom under the layer alone. Atoms count as bonded within 1.22 times the sum of their covalent radii plus 0.1 Å, and hollows of different stacking aren't told apart. Wavenumbers are with the slab held still, so by the reduced mass the stretch of a bond to one of its atoms is too low, by up to about half where that atom is much the lighter. The layer is held still too, so the stretch of a heavy atom's bond to one of its light atoms can be several times too low. The layer serves as the surface. Its atoms stay near their places in the lowest arrangement found in which all touch the slab, and none of the slab's moves by over about 1.8 Å. Each energy is taken against that layer alone. Whatever the equation names is added to the whole layer. Whether such a layer would form, or last at a process's temperature, isn't tested here.", "the_layer_alone_in_rev-vdW-DF2": {"copies_by_their_bonds": {"B to 3 Mo": 10, "B to 4 Mo": 6, "B to 5 Mo": 2}, "contacts_of_bonding_length_between_copies": {"B–B": 26}, "it_rebuilds_the_face": "It moves atoms of the slab by up to about 1.2 Å."}, "known_errors": ["Against 9 binding energies of H, O and small molecules on Ru, Rh and Ir, derived from measurements, the mean absolute error was 0.33 eV (29% of the mean size) in rev-vdW-DF2, 0.49 (43%) in r²SCAN+rVV10, 0.33 (29%) in optB88-vdW and 0.29 (25%) in RPBE. In rev-vdW-DF2, all of them were too strong. RPBE's error is mostly that of NH₃ and two alkanes, which it binds too weakly or not at all. In rev-vdW-DF2, 7 differences between them of over 0.2 eV (0.61 on average) were 25% off, and 100% had the right sign. So rev-vdW-DF2 missed our pass mark (0.2 eV and 25%, with differences under 50% off and 85% right in sign). Trends between faces are barely tested. No measured case had a halogen, a precursor or a large ligand, or was on Mo or a compound.", "In all 26 whole reactions that were checked against tabulated enthalpies (of metal halides, carbonyls and RuO₄), all four methods put the way from the gaseous precursor to the film too far uphill, by a mean 1.6 to 1.9 eV a molecule (47% to 57% of the mean size). Their spread doesn't show this error, and how it's shared among the steps is unknown.", "That check is of clean faces. Among spectators only two values were checked, water's binding among O on Ru and CO's barrier to burning among O on Rh (with 0.44 of a layer, against the measured 0.5), and the mean absolute error was 0.18 eV (20% of the mean size) in rev-vdW-DF2, 0.33 (37%) in r²SCAN+rVV10, 0.18 (21%) in optB88-vdW and 0.27 (30%) in RPBE. These are too few for a pass.", "A lower arrangement may exist. A fragment that is no step's reactant has seldom had such a start.", "Of 161 random states and tops on covered faces, a search twice as long from another seed found one lower by over 0.1 eV for 29 (18%), by 1.12 eV at most, and only a higher one for 25. It found one for 1 of the 2 that had none.", "In 14 random cases with no spin in the narrower cells, VASP's r²SCAN+rVV10 gave the saddles' heights over their two ends within 0.008 eV of this program's on average (1.0% of their mean size), and 0.04 eV at worst."], "search": "The learned potential PET-MAD relaxed 112 starts, and then 96 changes to the lowest. The starts brought the free molecule down onto the layer, and as that could bond its centre to the surface, 72 more were docked. Another learned potential relaxed the lowest again, with more starts. DFT relaxed 6 of the proposed structures.", "reaction": "MoCl4(g) → MoCl4*", "its_energy_eV": {"covered": {"rev-vdW-DF2": -3.44, "r²SCAN+rVV10": -3.32, "optB88-vdW": -3.36, "RPBE": -1.64, "range": "1.80 eV, 61% of their mean size (0.12 eV without RPBE)", "signs": "agree"}, "clean": {"rev-vdW-DF2": -5.97, "r²SCAN+rVV10": -6.21, "optB88-vdW": -5.9, "RPBE": -3.86}}, "rise_from_the_clean_face_eV": {"rev-vdW-DF2": 2.53, "r²SCAN+rVV10": 2.89, "optB88-vdW": 2.54, "RPBE": 2.22, "range": "0.67 eV, 26% of their mean size (0.36 eV without RPBE)", "signs": "agree"}, "in_rev-vdW-DF2": {"bonded": "Mo to 2 B and 2 Mo; Cl to 1 Mo (×2); Cl to 1 B", "bonded_on_the_clean_face": "Mo to 4 Mo; Cl to 2 Mo (×3); Cl to 1 Mo", "bonds_to_the_slab_Å": {"Mo1–B(l)": [2.14, 2.52], "Mo1–Mo(s)": [2.65, 3.27], "Cl2–Mo(s)": [2.42], "Cl3–Mo(s)": [2.56], "Cl5–B(l)": [1.91]}, "own_bonds_Å": {"Mo1–Cl2": 2.42, "Mo1–Cl3": 2.37, "Mo1–Cl4": 2.28, "Mo1–Cl5": 2.47}, "bader_charge_e": -0.74, "bader_charges_e": {"Mo1": 1.31, "Cl2": -0.49, "Cl3": -0.52, "Cl4": -0.47, "Cl5": -0.58}, "work_function_eV": {"the_layer_alone": 5.0, "with_it": 5.37}, "moment_of_the_cell_μB": 0.64, "structure_Å": "Mo1 0.00 0.00 2.19; Cl2 1.76 1.61 2.61; Cl3 -1.77 1.57 2.06; Cl4 0.77 -1.07 4.06; Cl5 -1.76 -1.74 2.20; Mo(s) -1.00 1.77 -0.37; Mo(s) 1.69 0.83 0.32; B(l) -0.21 -0.28 -0.30; B(l) 0.81 -1.27 0.67; B(l) -2.04 -2.21 0.38"}, "doubts": ["Some of these results are doubtful; see the notes after them."], "notes_on_the_results": {"doubts": ["MoCl4* has a pose 0.40 eV lower in rev-vdW-DF2 that counts as broken, though its Mo–Cl distance is only 3.18 Å, so its energy depends on where a bond is taken to end.", "In rev-vdW-DF2 4 of 6 starts of MoCl4* didn't stay as they were. The lowest of those became MoCl3* + Cl*, 0.40 eV below the given state, which may be short-lived.", "On PET-MAD 13 of 112 starts of MoCl4* broke up, so it may split as it lands. Its state is only the lowest that stayed whole.", "In rev-vdW-DF2 1 of 5 starts of MoCl4* on the clean face didn't stay as they were. The lowest of those became MoCl2* + 2 Cl*, 1.58 eV below the given state, which may be short-lived.", "On PET-MAD 82 of 112 starts of MoCl4* on the clean face broke up, so it may split as it lands. Its state is only the lowest that stayed whole."]}, "run_times": ["a search for a fragment's layers with the learned potential PET-MAD (92 atoms): 2,033 s on 16 vCPUs (AMD EPYC).", "anneals by molecular dynamics, and relaxations with a learned potential, and not DFT (84 atoms): 122 s on one shared H100.", "relaxations with a learned potential, and not DFT, 2 runs (84 to 89 atoms): 2 to 20 s each on one shared H100.", "rev-vdW-DF2 relaxation of a slab in our DFT code, 11 runs (84 to 89 atoms): 92 to 688 s each on 16 vCPUs (AMD EPYC, Intel Xeon).", "rev-vdW-DF2 single point on a slab in our DFT code, with a search for lower electronic states, 4 runs (84 to 89 atoms): 40 to 1,314 s each on 16 vCPUs (AMD EPYC, Intel Xeon).", "a search for a fragment's poses with the learned potential PET-MAD (89 atoms): 1,058 s on 16 vCPUs (Intel Xeon).", "r²SCAN+rVV10 single point on a slab in our DFT code, with a search for lower electronic states, 2 runs (84 to 89 atoms): 192 to 3,264 s each on 16 vCPUs (AMD EPYC, Intel Xeon).", "optB88-vdW single point on a slab in our DFT code, with a search for lower electronic states, 2 runs (84 to 89 atoms): 105 to 360 s each on 16 vCPUs (AMD EPYC, Intel Xeon).", "RPBE single point on a slab in our DFT code, with a search for lower electronic states, 2 runs (84 to 89 atoms): 61 to 255 s each on 16 vCPUs (AMD EPYC, Intel Xeon).", "rev-vdW-DF2 force constants of an adsorbate by finite differences in our DFT code (89 atoms): 1,125 s on 16 vCPUs (AMD EPYC)."]}